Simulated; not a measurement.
{"formula": "ZnSc2Se4", "space_group": "Fd-3m", "property": "Seebeck coefficient against doping and temperature", "of": {"carriers": "electrons"}, "method": {"name": "Boltzmann equation at a constant relaxation time, on r²SCAN's bands with spin–orbit coupling", "program": "The DFT code and BoltzTraP2 26.3.1", "known_error": "In our tests on 18 doped crystals with gaps under 1 eV in r²SCAN, it missed 76 measured coefficients by 24 μV/K in the median, and nine in ten by under 100."}, "notes": ["BoltzTraP2 interpolated the bands from 27 k-points that symmetry leaves distinct, and misses further points near the edges by about 1 meV.", "The undoped values hang on the gap, and the coefficient above all on the assumption that electrons and holes have the same relaxation time. At 300 K they hold only for a perfect crystal, since a real one's defects can outnumber so few carriers.", "Each mass is that of one parabolic band with as many electrons and the same conductivity or Seebeck coefficient. Those are of the electrons alone, and count the undoped crystal's own among them.", "While one sign of carrier conducts, the coefficient depends on how the relaxation time changes with energy, and not on its length. The second set of values has scattering in proportion to the density of states, which in doped crystals missed measurements by more, nearly always falling short, and sometimes had the wrong sign.", "The highest power factor is sought among the dopings of 10¹⁷ to 10²¹ per cm³ that give the coefficient the carriers' own sign, and leave the Fermi level within 0.5 eV of the gap.", "Doping only moves the Fermi level in the static crystal's bands, which is crude at 10²¹ per cm³. Phonon drag and polarons are left out, and whether the crystal can be so doped or so heated isn't calculated."], "caution": "Some of these results are doubtful; see the notes after them.", "values": {"net_doping_per_cm3": [1e+18, 1e+19, 1e+20, 1e+21], "seebeck_coefficient_microvolt_per_K": {"300 K": [-308, -136, -41, null], "600 K": [-293, -218, -81, null], "900 K": [-110, -222, -117, null]}, "seebeck_coefficient_with_scattering_by_density_of_states_microvolt_per_K": {"300 K": [-249, -87, -15, null], "600 K": [-308, -157, -34, null], "900 K": [-230, -191, -56, null]}, "conductivity_over_relaxation_time_1e18_per_ohm_m_s": {"300 K": [0.11, 1.0, 7.5, null], "600 K": [0.13, 0.91, 7.2, null], "900 K": [0.51, 0.97, 6.9, null]}, "undoped_seebeck_coefficient_microvolt_per_K": {"300 K": -238, "600 K": -117, "900 K": -76}, "undoped_seebeck_coefficient_with_scattering_by_density_of_states_microvolt_per_K": {"300 K": -603, "600 K": -324, "900 K": -230}, "undoped_conductivity_over_relaxation_time_1e18_per_ohm_m_s": {"300 K": 0.00076, "600 K": 0.081, "900 K": 0.49}, "undoped_carriers_of_each_sign_per_cm3": {"300 K": 4700000000000000.0, "600 K": 5.9e+17, "900 K": 4e+18}, "fermi_level_above_the_conduction_band_bottom_eV": {"300 K": [-0.02, 0.06, 0.26, null], "600 K": [-0.1, 0.02, 0.25, null], "900 K": [-0.11, -0.03, 0.22, null]}, "conductivity_mass_in_electron_masses": {"300 K": [0.26, 0.28, 0.38, null], "600 K": [0.3, 0.31, 0.39, null], "900 K": [0.34, 0.34, 0.41, null]}, "seebeck_mass_in_electron_masses": {"300 K": [0.23, 0.25, 0.3, null], "600 K": [0.26, 0.26, 0.3, null], "900 K": [0.28, 0.28, 0.32, null]}, "highest_power_factor_over_relaxation_time_1e10_W_per_m_K2_s": {"300 K": 1.9, "600 K": 5.2, "900 K": 9.5}, "doping_at_that_power_factor_per_cm3": {"300 K": 1e+19, "600 K": 4e+19, "900 K": 8e+19}, "seebeck_coefficient_at_that_power_factor_microvolt_per_K": {"300 K": -131, "600 K": -131, "900 K": -128}, "gap_of_these_bands_eV": 0.38}, "structure": {"origin_choice": 2, "cell": {"a": 10.999}, "sites": [["Zn", "8a", 0.125, 0.125, 0.125], ["Sc", "16d", 0.5, 0.5, 0.5], ["Se", "32e", 0.2545, 0.2545, 0.2545]], "relaxed_in": "r²SCAN", "starting_structure": "a calculated one from the Materials Project"}, "ground_state": {"method": "r²SCAN", "program": "dft", "energy_above_hull_meV_per_atom": 14, "magnetic_order": "none"}, "notes_on_the_results": {"notes": ["The undoped crystal's own electrons and holes change the coefficient by 10 μV/K or more up to 10¹⁸ per cm³ at 600 K and up to 10¹⁹ at 900 K, and the second set's often at heavier doping and lower temperature too. Those values hang on the gap, and on giving electrons and holes the same relaxation time. r²SCAN usually makes a gap too narrow. HSE06 gives these bands a gap of 0.85 eV.", "The bands have a gap of 0.38 eV, against a gap of 0.52 eV without spin–orbit coupling.", "Within 0.3 eV of their bottom, the conduction bands have minima at Γ (one valley).", "A null Seebeck coefficient at one doping is where the Fermi level would lie over 0.5 eV beyond the gap, which wasn't calculated.", "The remaining notes are on the crystal's structure and ground state.", "At its size, the gap in r²SCAN is typically 20 to 40% too narrow, by our tests, and can be under half the real one."]}, "run_times": {"this_property": ["r²SCAN+SOC single point with band energies, 3 runs (14 atoms, 4×4×4 k-mesh): from 40 s (bands at 10 k-points) to 71 s (bands at 31 k-points) on 4 vCPUs, summing to 2.7 min.", "BoltzTraP2, band interpolation and Boltzmann transport (14 atoms, 7 bands, 27 irreducible k-points): 3 s on 4 vCPUs (Intel Xeon).", "BoltzTraP2, band interpolation and search for valleys (14 atoms, 7 bands, 27 irreducible k-points): 2 s on 4 vCPUs (AMD EPYC).", "Together these used 11 vCPU-minutes."]}}